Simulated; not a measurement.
{"formula": "Ca6Tc2N6H", "space_group": "R-3", "property": "electric field gradients and quadrupole couplings", "method": {"name": "r²SCAN", "program": "dft", "known_error": "In our tests on 74 crystals, none a known magnet or with a U, 83 quadrupole couplings lay typically 10% from the measured ones, but small ones can be far off, and in four salts with nearly degenerate d orbitals Fe's Mössbauer splittings were mostly 1.6 to 3 times too large."}, "notes": ["The gradients are for atoms at rest. Vzz is the tensor's principal value of largest size. A coupling is the size of eQVzz/h, for the isotope's tabulated quadrupole moment Q (Stone, IAEA, INDC(NDS)-0833, 2021).", "The gradients are those of the magnetic state, whose order, uneven filling of the orbitals or slight distortion can give a site a gradient or an asymmetry that the structure's symmetry forbids. Where it makes a site's atoms differ, the largest is given. An NQR line leaves out the hyperfine field of that order, which would split it.", "Our tests had no ²H, and no ¹⁴N in a molecule. Where water or a CH₃, NH₃ or NH₄ group turns, a measured coupling is an average, and can be far smaller."], "caution": "Some of these results are doubtful; see the notes after them.", "values": {"sites": {"Ca": {"Vzz_1e21_V_per_m2": 3.67, "asymmetry": 0.36, "isotope": "43Ca", "quadrupole_coupling_size_MHz": 3.62, "highest_NQR_line_MHz": 0.766}, "Tc": {"Vzz_1e21_V_per_m2": 6.72, "asymmetry": 0.0, "isotope": "99Tc", "quadrupole_coupling_size_MHz": 21.0, "highest_NQR_line_MHz": 3.49}, "N": {"Vzz_1e21_V_per_m2": -1.37, "asymmetry": 0.38, "Vzz_axis": "at 61° to its shortest bond (to Tc)", "isotope": "14N", "quadrupole_coupling_size_MHz": 0.678, "highest_NQR_line_MHz": 0.573}, "H": {"Vzz_1e21_V_per_m2": -0.02}}}, "structure": {"cell": {"a": 9.061, "c": 9.342}, "sites": [["Ca", "18f", 0.0541, 0.269, 0.1564], ["Tc", "6c", 0, 0, 0.3771], ["N", "18f", 0.0443, 0.2179, 0.687], ["H", "3a", 0, 0, 0]], "relaxed_in": "r²SCAN", "starting_structure": "a guess, made by putting other elements into another crystal's structure, and relaxing or resizing it with learned potentials"}, "ground_state": {"method": "r²SCAN", "program": "dft", "energy_above_hull_meV_per_atom": 0, "magnetic_order": "ferromagnetic", "kind_of_order_is_decided_in_this_method": false}, "notes_on_the_results": {"notes": ["By Löwdin's projections, N's p orbital along the axis of Vzz holds 1.46 electrons, and the two across it 1.38 each on average. These counts move charge from anions to cations, so they compare only between sites with like neighbours, and to about 0.03 electron. In our tests an imbalance of under 0.2 electron followed the gradient poorly.", "At Ca, Tc and H, a coarser mesh of k-points may change the gradient by up to a quarter, or by 0.04 × 10²¹ V/m² where it is small.", "At H the asymmetry comes out as 0.00, and 2H's coupling and highest NQR line as 0.0012 and 0.0009 MHz. Only Vzz is given as a value, and it shows only that the gradient is near zero, since in a metal so small a one may be mostly the k-mesh's noise.", "The remaining notes are on the crystal's structure and ground state.", "The magnetic order is undecided, since the lowest states are too close to rank with confidence. DFT often gives a metal weak moments that the real one lacks, so this one's may not be real.", "The ground state's Fermi level lies about 0.2 eV above a gap of about 0.9 eV, with 1 electron between them for every 15 atoms."]}, "run_times": {"this_property": ["r²SCAN single point with electric field gradients, 2 runs (15 atoms, spin-polarised): 44 s (432 k-points) and 2.1 min (1,024 k-points) on 16 vCPUs (Intel Xeon).", "r²SCAN single point (15 atoms, 432 k-points, spin-polarised): 43 s on 16 vCPUs (AMD EPYC).", "Together these used 56 vCPU-minutes."]}}